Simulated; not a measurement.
{"material": "amorphous Ag₁₃Si₁₀Te₆₇Se₁₀", "family": "selector and phase-change alloys", "design": {"base": "Te", "second": "Se", "second_percent": 10, "third": "Si", "third_percent": 10, "fourth": "Ag", "fourth_percent": 13}, "nominal_atomic_percent": {"Ag": 13.0, "Se": 10.0, "Si": 10.0, "Te": 67.0}, "method": "One cell of this glass, which learned potentials quenched from the melt and DFT then relaxed. One cell's values scatter about the glass's. The melts were cooled under a load, which was chosen to bring six trial glasses near their measured densities. So fast a quench leaves more disorder than a real glass has, and the composition may really crystallise or unmix. VASP then calculated the cells in r²SCAN+rVV10 at one k-point, without spin. A cell counts as relaxed if no force is over 0.15 eV/Å. A learned potential proposes how the ions follow a strain or a field, and directions in which it slides are pinned. That can leave one cell's modulus a fifth too high. The moduli are Voigt's averages, an upper bound. Neighbours are counted within 0.4 Å of the sum of their covalent radii but not across four-membered rings, and their means are over the atoms. The mean bond length averages each kind of bond's median. The formation energy is from the elements' crystals and molecules, whose runs had their own cutoff and k-meshes, with no correction. The electrons' responses are plain r²SCAN's. The spectrum is of independent electrons on a finer mesh, with the empty bands raised by HSE06's shift. Tauc's line is fitted where α is 100,000 to 400,000 per cm. The index is at 1550 nm, from that spectrum alone. The index leaves out the defects' absorption, below the Tauc gap or under 0.25 eV in r²SCAN. A nearly gapless cell's index can be a fifth from the others'.", "check_against_measurements": {"summary": "Against measurements on chalcogenide films and glasses, this method's mean error, and its root-mean-square error in a change, were: density 3% low and 4% (32 cases, and 1 with no value); Young's modulus 14% low and 20% (32 cases); index 7% high and 11% (18 cases); dielectric constant κ 4% high and 24% (8 cases, and 2 with no value); Tauc gap 22% low and 29% (27 cases). Over amorphous materials of all sorts, they were 1% high and 2% for 50 bond lengths, and 1% high and 13% for 53 coordination numbers. Between like materials the Tauc gap did no better than predicting no change. There were too few cases to judge dielectric constant κ. No formation energy or thermal conductivity was compared.", "properties": {"density": {"bar": "met", "least_change_taken_as_resolved": "10%"}, "Young's modulus": {"bar": "missed, with an error in a change of 20%, against a bar of 13% and 44% for predicting no change", "least_change_taken_as_resolved": "22%"}, "refractive index": {"bar": "missed, with an error in a change of 11%, against a bar of 3.5% and 22% for predicting no change", "least_change_taken_as_resolved": "13%"}, "mean bond length": {"bar": "missed, with an error in a change of 2.7% among films, against a bar of 2% and 22% for predicting no change", "least_change_taken_as_resolved": "4%"}, "mean coordination number": {"bar": "missed, with an error in a change of 13% (15% among films), against a bar of 10% and 69% for predicting no change", "least_change_taken_as_resolved": "17%"}}, "failed": {"Tauc gap, between like materials": "an error in a change of 29%, against a bar of 9% and 24% for predicting no change"}}, "atoms_in_the_cell": {"Ag": 12, "Se": 10, "Si": 10, "Te": 65}, "density_g_per_cm3": 5.724, "youngs_modulus_gpa": 25.348, "mean_coordination": 3.093, "mean_bond_length_angstrom": 2.748, "formation_energy_ev_per_atom": 0.023, "refractive_index": 4.632, "tauc_gap_ev": 0.628, "bulk_modulus_gpa": 20.933, "shear_modulus_gpa": 9.763, "hse06_gap_between_levels_at_gamma_ev": 0.692, "failures": ["It gave no response to a field. The electrons didn't reach self-consistency."], "structure_from_the_learned_potential": {"cubic_cell_side_angstrom": 14.372, "positions_angstrom": {"Ag": [[9.757, 9.526, 5.456], [8.614, 10.269, 2.123], [5.003, 13.813, 13.234], [13.578, 1.087, 6.492], [12.156, 6.163, 11.848], [4.186, 11.153, 11.941], [11.896, 11.888, 8.523], [13.037, 6.825, 3.674], [12.769, 10.945, 12.753], [8.174, 4.258, 1.432], [11.717, 1.821, 8.664], [3.687, 8.095, 12.929]], "Se": [[8.72, 10.547, 11.542], [2.448, 2.298, 3.845], [3.425, 9.014, 7.682], [0.289, 11.02, 7.123], [10.724, 7.598, 13.434], [1.475, 4.438, 10.705], [3.738, 12.488, 6.731], [7.372, 0.273, 14.252], [14.127, 3.044, 2.032], [5.453, 8.895, 11.121]], "Si": [[13.735, 11.675, 5.143], [0.463, 9.266, 10.305], [9.41, 5.24, 8.788], [13.186, 1.662, 0.469], [2.122, 14.098, 6.438], [7.128, 9.347, 12.565], [12.559, 3.37, 3.722], [2.443, 10.627, 6.462], [7.263, 0.031, 2.157], [3.327, 1.638, 5.809]], "Te": [[5.505, 5.158, 11.159], [13.831, 2.368, 12.539], [12.66, 6.678, 9.002], [11.592, 1.247, 4.721], [0.884, 0.49, 8.496], [0.665, 13.745, 4.38], [4.081, 14.142, 9.61], [6.441, 2.827, 14.118], [2.75, 3.349, 7.577], [11.62, 7.52, 6.001], [7.493, 3.683, 8.409], [4.345, 2.252, 1.88], [7.012, 9.622, 4.498], [0.955, 8.216, 12.581], [4.655, 5.456, 13.935], [9.523, 1.913, 6.902], [14.298, 4.553, 5.218], [10.943, 5.019, 2.83], [8.95, 7.446, 9.811], [3.021, 6.249, 10.009], [12.358, 9.689, 10.244], [10.449, 4.048, 14.131], [2.621, 10.195, 3.966], [2.635, 3.413, 0.004], [5.317, 2.422, 10.482], [6.188, 12.844, 10.864], [0.482, 6.938, 1.57], [8.52, 7.103, 1.572], [7.343, 12.46, 6.679], [6.19, 3.784, 4.692], [8.182, 2.143, 3.24], [11.207, 9.315, 2.731], [9.856, 5.373, 6.274], [14.133, 13.717, 0.788], [1.917, 11.301, 10.178], [3.253, 7.306, 5.001], [0.918, 7.735, 8.28], [6.574, 10.728, 0.252], [3.186, 1.24, 11.894], [2.888, 5.887, 2.581], [2.521, 11.035, 14.223], [5.804, 1.34, 5.986], [3.343, 13.598, 1.051], [10.243, 11.826, 13.603], [12.429, 14.013, 10.228], [7.804, 8.333, 7.285], [7.548, 6.917, 13.322], [10.259, 14.134, 12.001], [5.261, 13.057, 2.986], [0.586, 12.627, 12.445], [14.191, 9.907, 3.393], [6.413, 7.121, 3.405], [0.204, 5.27, 12.917], [11.523, 12.957, 1.751], [9.143, 13.882, 8.265], [11.034, 4.007, 10.36], [8.893, 12.864, 3.24], [8.855, 3.166, 11.936], [6.663, 10.614, 8.622], [11.345, 11.902, 5.815], [4.559, 5.275, 6.688], [4.479, 9.123, 1.077], [12.577, 8.82, 0.273], [13.466, 4.114, 7.829], [10.737, 1.426, 0.928]]}}, "structure_relaxed_by_dft": {"cubic_cell_side_angstrom": 14.569, "positions_angstrom": {"Ag": [[10.523, 9.858, 6.349], [8.783, 10.581, 2.57], [5.662, 13.103, 13.8], [13.524, 1.004, 6.44], [12.027, 5.979, 12.449], [3.806, 11.39, 12.303], [12.104, 11.113, 8.426], [13.659, 6.592, 3.699], [12.736, 10.789, 12.913], [8.521, 4.341, 1.24], [11.914, 1.699, 8.852], [3.707, 8.223, 13.196]], "Se": [[8.673, 10.874, 11.692], [2.674, 2.238, 3.693], [3.413, 9.503, 8.185], [0.32, 11.476, 7.344], [10.865, 7.893, 13.714], [0.979, 4.785, 10.589], [3.821, 12.859, 6.947], [7.7, 0.122, 0.02], [14.457, 2.867, 1.862], [5.313, 9.337, 11.418]], "Si": [[13.99, 11.998, 5.309], [0.341, 9.193, 10.44], [9.601, 5.51, 8.742], [13.517, 1.412, 0.389], [2.24, 14.457, 6.417], [7.121, 9.647, 12.727], [12.872, 3.338, 3.53], [2.494, 10.99, 6.734], [7.354, 0.096, 2.327], [3.519, 1.75, 5.765]], "Te": [[5.272, 4.837, 11.297], [14.171, 2.238, 12.645], [12.95, 6.671, 8.409], [11.643, 1.443, 4.595], [0.842, 0.717, 8.364], [0.765, 14.001, 4.391], [3.358, 14.522, 10.038], [6.894, 2.558, 14.006], [2.864, 3.393, 7.601], [11.976, 7.503, 5.825], [7.718, 3.824, 8.609], [4.527, 2.346, 1.774], [6.915, 9.633, 4.385], [0.951, 8.267, 12.78], [4.915, 5.687, 13.964], [9.503, 1.992, 7.27], [0.183, 4.255, 5.087], [11.419, 5.119, 2.592], [9.081, 7.684, 9.773], [3.022, 6.151, 10.093], [12.412, 9.327, 10.438], [10.724, 3.94, 14.135], [2.585, 10.344, 4.284], [2.773, 3.827, 0.096], [5.443, 1.599, 11.396], [5.764, 13.233, 11.094], [0.931, 7.238, 1.76], [8.559, 7.137, 1.374], [7.918, 12.833, 6.936], [6.384, 3.882, 4.753], [8.26, 2.374, 3.096], [11.291, 9.425, 2.977], [9.886, 5.554, 6.189], [14.283, 13.605, 0.744], [1.656, 11.414, 10.435], [3.451, 7.389, 5.268], [1.097, 8.0, 8.259], [6.746, 10.773, 0.448], [2.549, 1.624, 12.403], [2.941, 5.771, 2.972], [2.553, 11.367, 0.22], [5.998, 1.428, 6.031], [3.619, 14.134, 0.793], [10.298, 11.938, 13.875], [12.083, 13.63, 9.983], [8.086, 8.648, 7.035], [7.647, 7.164, 13.292], [10.926, 14.326, 12.526], [5.158, 13.565, 3.066], [14.291, 12.87, 11.855], [14.297, 10.015, 3.758], [6.248, 7.274, 3.051], [0.175, 5.447, 13.011], [11.74, 13.062, 1.813], [9.053, 14.397, 9.012], [11.312, 4.274, 10.307], [9.006, 13.212, 3.469], [9.114, 3.184, 11.848], [6.707, 10.773, 8.234], [11.587, 12.37, 6.023], [4.738, 5.352, 6.848], [4.37, 9.422, 1.185], [12.739, 8.916, 0.553], [13.407, 3.97, 7.473], [11.008, 1.293, 0.797]]}}, "run_times": ["melt and quench on the learned potential PET-MAD-S 1.6 (with VASP's single points, to correct its pressure), 6 runs (97 to 103 atoms): 4,272 to 6,288 s each on 4 vCPUs (AMD EPYC).", "r²SCAN+rVV10 relaxation in VASP, 6 runs (97 to 103 atoms): 893 to 1,984 s each on 16 vCPUs (AMD EPYC, Intel Xeon).", "a step, with no result, 4 runs: 112 to 10,080 s each on 16 vCPUs (AMD EPYC, Intel Xeon).", "r²SCAN+rVV10 elastic constants in VASP, 6 runs (97 to 103 atoms): 1,228 to 2,402 s each on 16 vCPUs (AMD EPYC, Intel Xeon).", "HSE06 levels in VASP, 4 runs (97 to 103 atoms): 211 to 272 s each on 16 vCPUs (AMD EPYC, Intel Xeon).", "r²SCAN optical spectrum in VASP, 4 runs (97 to 103 atoms): 607 to 902 s each on 16 vCPUs (AMD EPYC, Intel Xeon)."]}